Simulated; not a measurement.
{"formula": "NaCrGe2Cl8", "space_group": "P-1", "property": "orbital make-up of the electronic states", "method": {"name": "r²SCAN+U+rVV10 (U = 1 eV on Cr), with Löwdin's projections of the states", "program": "our DFT code", "known_error": "In our tests on eleven compounds of Cr to Ni, VASP's U, which acts on other orbitals than our DFT code's, gave the d states 1 to 9 points more of the valence edge, in one made the lowest empty state another band's, and moved the d states' centre up by up to 0.4 eV and the anion's p down by up to 0.6 in the five where those were compared, while another choice of orbitals often changes a share by 10 to 60% of itself."}, "notes": ["Our DFT code projects the states on free atoms' orbitals, made orthogonal by Löwdin's method, and our own script averages over energy, so counts and shares are approximate.", "A shell's centre is the mean energy of the middle 80% of its filled states, over all its element's atoms, and its marks are the means around their 10% and 90% points. Its count includes its share of the bonds, so a formally empty shell has one too.", "Energies are from the valence-band top, and states are counted down to −17 eV. A shell may have gaps between its marks, so its centre is a mean and needn't be a level. Weight in a distant band can pull a mark far out, and the centre too.", "The U lowers the filled states of the shell that it acts on and raises the empty ones, so these figures depend on its size.", "The shares of the highest filled and the lowest empty state are means over any states that are degenerate with them. Those within 0.3 eV can differ, since a flatter band nearby can outweigh that state.", "The rest of the states lies in shells that aren't named, such as most elements' outer s, or in no orbital, as between the atoms. Most metals' empty p shells aren't projected on, so their neighbours' counts and shares take in part of that weight.", "The remaining notes are on the crystal's structure and ground state.", "In our tests on five chlorides and bromides, the gap in r²SCAN with a U was up to 1.5 eV too narrow.", "r²SCAN+U+rVV10 can choose the wrong magnetic order, or give one to a crystal that really has none."], "caution": "The crystal's structure or ground state is in some doubt; see the notes after the results.", "structure": {"cell": {"a": 5.836, "b": 6.762, "c": 7.53, "alpha": 94.75, "beta": 98.43, "gamma": 94.09}, "sites": [["Na", "1a", 0, 0, 0], ["Cr", "1b", 0, 0, 0.5], ["Ge", "2i", 0.4788, 0.5961, 0.2653], ["Cl", "2i", 0.1751, 0.7019, 0.4378], ["Cl", "2i", 0.2191, 0.1745, 0.3198], ["Cl", "2i", 0.2604, 0.643, -0.0038], ["Cl", "2i", 0.2961, 0.0848, 0.7537]], "relaxed_in": "r²SCAN+U+rVV10 (U = 1 eV on Cr)", "starting_structure": "a calculated one from the Alexandria database"}, "values": {"filled_shells": {"Cr 3d": {"electrons_per_atom": 4.5, "centre_eV": -2.4, "lower_mark_eV": -5.0, "upper_mark_eV": -0.6}, "Ge 4s": {"electrons_per_atom": 1.9, "centre_eV": -5.28, "lower_mark_eV": -10.0, "upper_mark_eV": -0.2}, "Ge 4p": {"electrons_per_atom": 1.6, "centre_eV": null, "lower_mark_eV": null, "upper_mark_eV": -0.6}, "Cl 3p": {"electrons_per_atom": 5.4, "centre_eV": -2.21, "lower_mark_eV": -4.2, "upper_mark_eV": -0.7}}, "shares_within_0.3_eV_of_the_valence_band_top_percent": {"Cl 3p": 64, "Ge 4s": 19, "Ge 4p": 9, "Cr 3d": 6, "the rest": 1}, "shares_within_0.3_eV_of_the_conduction_band_bottom_percent": {"Cr 3d": 59, "Cl 3p": 28, "Ge 4p": 5, "Ge 4s": 1, "the rest": 7}, "shares_of_the_highest_filled_state_percent": {"Cl 3p": 68, "Ge 4s": 23, "Ge 4p": 9, "the rest": 1}, "shares_of_the_lowest_empty_state_percent": {"Cr 3d": 60, "Cl 3p": 25, "Ge 4p": 6, "the rest": 8}, "other_spins_edge_below_the_valence_band_top_eV": 0.01, "other_spins_edge_above_the_conduction_band_bottom_eV": 1.12, "top_and_bottom_have_opposite_spins": false}, "ground_state": {"method": "r²SCAN+U+rVV10", "program": "our DFT code", "energy_above_hull_meV_per_atom": 52, "magnetic_order": "ferromagnetic", "kind_of_order_is_decided_in_this_method": false}, "notes_on_the_results": {"notes": ["Part of Ge 4p lies far down, among the s bands, which pull its lower mark down to −14.7 eV, and can pull its centre too, which comes out at −4.41 eV, so neither is given as a value.", "The remaining notes are on the crystal's structure and ground state.", "The magnetic order is undecided, since the lowest states are too close to rank with confidence."]}, "run_times": {"this_property": ["Our DFT code, r²SCAN+U+rVV10 single point with density of states (12 atoms, 80 k-points, 720-point k-mesh for the density of states, spin-polarised): 2.0 min on 16 vCPUs (Intel Xeon)."]}}